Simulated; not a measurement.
{"material": "amorphous SiO₂/largely crystalline HfO₂ with an oxide layer of 75% Mo and 25% Sc", "family": "dipole layers between amorphous silica and largely crystalline hafnia", "design": {"dopant": "Sc", "codopant": "Mo", "share": 75}, "added_cations_1e14_per_cm2": {"Mo": 5.44, "Sc": 1.81}, "method": "Learned potentials made this structure. NEP89 quenched the two films, and PET-MAD relaxed them, and then, with every mass set to 25 u, melted the middle of the stack at 5000 K, held it at 3200 K for 4.5 ps, cooled it to 1400 K in 9 ps and then to 100 K, and relaxed it. r²SCAN at 500 eV (PAW, Γ point, dipole correction) then relaxed it for up to 12 steps, towards 0.12 eV/Å. Atoms tagged 0 stayed where the potentials put them, and those tagged 2 moved as one body. The undoped stacks' and crystalline oxides' values were calculated beforehand in the DFT code, with the same PAW files. A threshold shift is the vacuum step of a blank, which is the same stack with a layer of HfO₂, less this stack's.", "check_against_measurements": "This method missed its check: for six elements, differences between mean shifts were 0.32 V off, where 0.25 was allowed and predicting no change gives 0.44. That supports a large change's direction, and not its size. The other quantities are unchecked. No measured shift was compared for Mo. Measured with Sc alone, in other stacks: −0.05 V for a whole film of its oxide, with fixed charge taken out (Adachi et al., ECS Transactions 11(4), 157, 2007).", "limits": "There is no silicon channel, gate metal or fixed charge, and the layer was put at the interface by hand. The potentials have no explicit long-range electrostatics. PET-MAD's energies favour large dipoles more than r²SCAN's do, so it probably exaggerates differences between layers. The slab's free faces can set its gap. The melt's height is fixed by an assumed volume for each oxide, which the added thickness mostly repeats.", "note": "This is one small glass. Its step scatters from glass to glass by 0.6 to 1.2 V, depending on the layer, so only the mean of many is a prediction. A state's shares are as the DFT code divides it among the atoms, and another division would give other shares.", "zero_of_the_shifts": "The blank only adds HfO₂ to HfO₂, which should shift nothing, yet its vacuum step lies 0.26 ± 0.05 V from that of the stack with no layer, for an unknown cause. So the zero of these shifts is unsure by about that much, and those from the blank were mostly more negative than the measured ones. This layer's mean shift is negative from the blank and positive from the stack with no layer, so the calculation doesn't show which way it moves a threshold.", "threshold_shift_of_all_cells_V": {"mean": -0.142, "standard_error": 0.07, "cells": 127, "mean_from_the_stack_with_no_layer": 0.121}, "r2SCAN": {"vacuum_step_hafnia_less_silica_eV": -1.148, "slab_gap_eV": 2.247, "highest_filled_state_shares": {"Si": 0.07, "O": 0.93, "Hf": 0.0, "Mo": 0.0, "Sc": 0.0}, "lowest_empty_state_shares": {"Si": 0.0, "O": 0.36, "Hf": 0.04, "Mo": 0.58, "Sc": 0.02}, "threshold_shift_V": -0.873, "largest_force_left_eV_per_angstrom": 0.092, "dopants": {"Mo": {"effective_coordination_number": 3.97, "oxygen_bond_angstrom": 1.798, "share_of_its_oxygens_on_Si": 0.07, "share_of_its_oxygens_on_Hf": 0.63}, "Sc": {"effective_coordination_number": 6.2, "oxygen_bond_angstrom": 2.135, "share_of_its_oxygens_on_Si": 0.0, "share_of_its_oxygens_on_Hf": 0.85}}, "Si_O_Si_bridges": 46, "oxygens_on_one_Si": 3, "O_O_bonds": 0}, "structure_from_the_learned_potentials": {"cell_angstrom": [10.5, 10.5, 30.0], "elements": "Si O O Si O O Si O O O O O O O O O O O Si Si O Si O O O O Si Si O O Si O O Si Si O Si O Si Si O O O O Si Si O O O O O O O Si Si O O O Si Si Si O O Si O O O Si O O O Si O Hf Hf O Hf O O O Hf O O Hf O O O O O O Hf Hf Hf O O O O Hf O Hf Hf O O Hf Hf O O Hf O Hf Hf O Hf O Hf O Hf O O O O O Hf O O Hf O O O Hf O O O O O O O O O O O Hf O Hf Mo O O O O O Mo O O O Sc O Sc Mo O O Mo O O O O O O O O Mo O O Mo", "tags": "11011001011100100110111101100100010001010000011110010010001101101000101011122212211221222112121122221112122112222112111122112212112121122122111211111111111111111111111111111", "positions_angstrom": [[4.511, 9.834, 11.316], [3.501, 6.761, 9.596], [6.627, 9.704, 5.27], [9.99, 1.02, 10.968], [7.681, 6.323, 12.031], [6.718, 4.893, 7.464], [4.509, 2.993, 8.177], [5.929, 2.842, 8.934], [7.6, 8.615, 7.561], [4.356, 1.962, 15.602], [5.143, 5.827, 11.37], [4.348, 9.861, 9.716], [5.556, 5.339, 5.126], [1.045, 4.351, 5.787], [10.224, 10.416, 9.811], [8.348, 3.036, 8.127], [1.243, 9.675, 5.4], [7.246, 4.658, 10.109], [1.196, 7.692, 11.82], [0.204, 8.68, 6.177], [4.395, 8.274, 11.696], [7.459, 10.086, 11.482], [3.266, 0.212, 11.845], [1.148, 8.26, 10.289], [4.457, 6.346, 7.246], [8.493, 0.839, 11.589], [3.869, 6.832, 11.167], [7.862, 9.688, 6.346], [9.864, 2.401, 6.09], [9.974, 5.097, 9.376], [4.021, 10.445, 8.286], [7.293, 3.114, 5.678], [2.915, 6.08, 5.153], [10.358, 3.638, 9.235], [3.371, 5.82, 8.309], [4.822, 3.277, 6.597], [7.117, 3.914, 8.707], [9.159, 7.983, 9.583], [1.555, 5.878, 6.043], [6.68, 5.996, 10.819], [3.652, 4.265, 8.726], [3.831, 10.454, 5.166], [1.917, 5.953, 7.624], [3.85, 1.557, 8.376], [6.113, 4.17, 6.125], [1.891, 0.034, 12.676], [6.672, 7.17, 9.683], [10.247, 7.115, 12.23], [5.918, 10.408, 11.92], [1.891, 1.73, 6.019], [5.171, 9.845, 7.304], [0.654, 0.874, 12.083], [8.015, 0.734, 6.835], [0.844, 2.901, 6.523], [8.712, 7.374, 12.663], [9.223, 9.119, 5.668], [2.683, 10.059, 7.451], [0.941, 3.118, 8.137], [10.487, 8.876, 9.352], [7.644, 8.342, 9.141], [2.395, 0.167, 5.964], [10.093, 9.235, 15.884], [8.151, 8.874, 12.332], [8.362, 2.306, 6.656], [1.502, 8.969, 12.796], [4.749, 7.971, 5.247], [0.517, 7.113, 5.785], [4.431, 6.442, 5.632], [7.281, 9.715, 9.915], [0.293, 8.938, 7.784], [10.119, 2.498, 10.331], [5.069, 9.499, 5.705], [4.954, 7.458, 21.144], [6.352, 2.309, 20.788], [1.141, 8.667, 17.402], [3.611, 9.136, 23.054], [4.728, 7.387, 23.343], [6.093, 0.384, 24.816], [7.633, 5.665, 19.228], [3.609, 5.641, 23.055], [4.726, 0.386, 23.34], [10.313, 0.225, 21.147], [2.52, 9.271, 19.03], [7.392, 9.13, 24.444], [3.611, 2.138, 23.053], [8.391, 7.493, 17.447], [8.861, 5.633, 23.055], [6.137, 2.13, 22.857], [8.536, 0.38, 24.866], [4.698, 5.681, 19.259], [8.889, 7.343, 19.571], [2.143, 9.134, 24.448], [1.145, 5.506, 20.77], [3.287, 3.888, 24.867], [10.196, 3.934, 21.161], [4.972, 3.919, 21.182], [8.536, 3.878, 24.865], [4.725, 3.889, 23.341], [8.54, 7.382, 24.872], [7.388, 2.129, 24.442], [3.691, 0.438, 19.572], [2.23, 3.815, 21.028], [4.486, 0.417, 17.455], [2.14, 2.136, 24.443], [6.481, 9.254, 20.809], [0.844, 3.887, 24.817], [8.862, 9.13, 23.054], [3.823, 7.536, 19.312], [4.265, 5.735, 15.426], [9.98, 7.382, 23.346], [9.976, 3.881, 23.342], [0.891, 9.125, 22.864], [7.391, 5.631, 24.444], [4.994, 2.101, 19.284], [1.081, 9.101, 20.76], [3.292, 7.389, 24.874], [1.02, 2.002, 20.713], [8.056, 9.28, 19.395], [1.966, 4.825, 18.788], [0.216, 6.927, 16.558], [6.139, 9.128, 22.86], [6.099, 7.382, 24.817], [6.222, 5.686, 20.726], [1.645, 4.576, 16.086], [6.094, 3.885, 24.815], [2.14, 5.637, 24.447], [2.293, 0.303, 21.049], [0.887, 2.13, 22.859], [5.017, 7.494, 17.44], [5.765, 2.157, 17.293], [6.138, 5.632, 22.859], [9.735, 4.275, 17.331], [0.888, 5.63, 22.861], [7.512, 3.941, 21.027], [2.271, 7.216, 20.641], [3.286, 0.388, 24.866], [8.86, 2.129, 23.051], [2.104, 10.292, 16.604], [0.849, 7.381, 24.822], [0.845, 0.386, 24.816], [5.016, 0.396, 21.215], [8.904, 4.018, 19.515], [10.218, 5.724, 19.265], [9.976, 0.381, 23.342], [8.708, 8.164, 15.855], [7.092, 0.444, 17.685], [7.466, 2.56, 18.813], [4.792, 3.918, 17.492], [7.268, 9.147, 15.67], [7.442, 7.43, 20.998], [8.497, 0.653, 18.914], [8.696, 7.18, 14.297], [2.315, 0.64, 14.125], [7.534, 0.655, 20.718], [5.756, 9.339, 17.128], [2.316, 7.034, 17.734], [3.623, 3.75, 19.506], [3.445, 0.429, 15.575], [9.851, 1.987, 15.575], [9.818, 0.134, 17.986], [8.92, 3.379, 15.799], [4.544, 9.626, 15.24], [0.074, 8.511, 19.04], [2.418, 1.997, 19.187], [10.199, 7.409, 21.252], [6.798, 5.577, 16.296], [9.074, 4.306, 14.395], [9.783, 2.113, 19.476], [5.166, 9.22, 19.25], [0.959, 5.431, 17.346], [2.428, 6.622, 11.929], [7.182, 2.792, 16.023], [5.186, 5.67, 16.828]]}, "structure_after_r2SCAN": {"cell_angstrom": [10.5, 10.5, 30.0], "elements": "Si O O Si O O Si O O O O O O O O O O O Si Si O Si O O O O Si Si O O Si O O Si Si O Si O Si Si O O O O Si Si O O O O O O O Si Si O O O Si Si Si O O Si O O O Si O O O Si O Hf Hf O Hf O O O Hf O O Hf O O O O O O Hf Hf Hf O O O O Hf O Hf Hf O O Hf Hf O O Hf O Hf Hf O Hf O Hf O Hf O O O O O Hf O O Hf O O O Hf O O O O O O O O O O O Hf O Hf Mo O O O O O Mo O O O Sc O Sc Mo O O Mo O O O O O O O O Mo O O Mo", "tags": "11011001011100100110111101100100010001010000011110010010001101101000101011122212211221222112121122221112122112222112111122112212112121122122111211111111111111111111111111111", "positions_angstrom": [[4.483, 9.844, 11.328], [3.486, 6.763, 9.599], [6.627, 9.704, 5.27], [9.973, 1.03, 10.942], [7.649, 6.378, 12.057], [6.718, 4.893, 7.464], [4.509, 2.993, 8.177], [5.925, 2.852, 8.942], [7.6, 8.615, 7.561], [4.015, 2.122, 15.734], [5.126, 5.839, 11.371], [4.307, 9.871, 9.727], [5.556, 5.339, 5.126], [1.045, 4.351, 5.787], [10.194, 10.444, 9.765], [8.348, 3.036, 8.127], [1.243, 9.675, 5.4], [7.248, 4.693, 10.098], [1.153, 7.704, 11.874], [0.204, 8.68, 6.177], [4.372, 8.282, 11.699], [7.434, 10.136, 11.447], [3.248, 0.21, 11.896], [1.097, 8.299, 10.348], [4.457, 6.346, 7.246], [8.464, 0.89, 11.543], [3.842, 6.84, 11.174], [7.862, 9.688, 6.346], [9.864, 2.401, 6.09], [10.035, 5.118, 9.404], [4.021, 10.445, 8.286], [7.293, 3.114, 5.678], [2.915, 6.08, 5.153], [10.394, 3.655, 9.254], [3.371, 5.82, 8.309], [4.822, 3.277, 6.597], [7.117, 3.914, 8.707], [9.141, 8.0, 9.588], [1.555, 5.878, 6.043], [6.668, 6.022, 10.829], [3.652, 4.265, 8.726], [3.831, 10.454, 5.166], [1.917, 5.953, 7.624], [3.85, 1.557, 8.376], [6.113, 4.17, 6.125], [1.858, 0.029, 12.702], [6.652, 7.2, 9.697], [10.196, 7.173, 12.344], [5.894, 10.432, 11.899], [1.891, 1.73, 6.019], [5.171, 9.845, 7.304], [0.621, 0.825, 12.056], [8.015, 0.734, 6.835], [0.844, 2.901, 6.523], [8.642, 7.448, 12.73], [9.223, 9.119, 5.668], [2.683, 10.059, 7.451], [0.941, 3.118, 8.137], [10.466, 8.891, 9.355], [7.629, 8.36, 9.144], [2.395, 0.167, 5.964], [9.673, 9.465, 16.042], [8.133, 8.936, 12.292], [8.362, 2.306, 6.656], [1.509, 8.96, 12.857], [4.749, 7.971, 5.247], [0.517, 7.113, 5.785], [4.431, 6.442, 5.632], [7.261, 9.75, 9.883], [0.293, 8.938, 7.784], [10.15, 2.518, 10.344], [5.069, 9.499, 5.705], [4.441, 7.69, 21.3], [5.861, 2.55, 20.946], [0.713, 8.897, 17.542], [3.077, 9.387, 23.2], [4.195, 7.638, 23.488], [5.56, 0.635, 24.961], [7.152, 5.917, 19.366], [3.076, 5.892, 23.2], [4.192, 0.637, 23.486], [9.786, 0.452, 21.256], [2.056, 9.516, 19.172], [6.858, 9.381, 24.589], [3.077, 2.389, 23.198], [7.949, 7.742, 17.566], [8.328, 5.884, 23.2], [5.604, 2.381, 23.002], [8.002, 0.631, 25.011], [4.234, 5.923, 19.391], [8.406, 7.602, 19.697], [1.61, 9.385, 24.593], [0.646, 5.764, 20.925], [2.753, 4.139, 25.012], [9.682, 4.227, 21.31], [4.464, 4.16, 21.326], [8.002, 4.13, 25.01], [4.192, 4.14, 23.486], [8.007, 7.633, 25.017], [6.855, 2.38, 24.587], [3.222, 0.68, 19.706], [1.726, 4.062, 21.183], [4.056, 0.61, 17.622], [1.607, 2.388, 24.588], [6.001, 9.51, 20.972], [0.311, 4.138, 24.962], [8.329, 9.381, 23.2], [3.352, 7.783, 19.47], [3.715, 5.994, 15.63], [9.446, 7.633, 23.492], [9.442, 4.132, 23.487], [0.358, 9.376, 23.009], [6.857, 5.882, 24.589], [4.53, 2.341, 19.419], [0.587, 9.343, 20.897], [2.759, 7.64, 25.019], [0.552, 2.247, 20.867], [7.596, 9.536, 19.565], [1.516, 5.09, 18.964], [-0.218, 7.15, 16.705], [5.606, 9.379, 23.005], [5.565, 7.633, 24.962], [5.738, 5.936, 20.873], [1.181, 4.785, 16.275], [5.561, 4.136, 24.96], [1.607, 5.888, 24.592], [1.786, 0.55, 21.182], [0.354, 2.381, 23.004], [4.568, 7.735, 17.616], [5.33, 2.377, 17.43], [5.605, 5.883, 23.004], [9.308, 4.45, 17.501], [0.355, 5.882, 23.006], [7.006, 4.195, 21.164], [1.769, 7.474, 20.787], [2.753, 0.639, 25.011], [8.326, 2.38, 23.196], [1.716, 10.486, 16.694], [0.316, 7.632, 24.968], [0.311, 0.637, 24.962], [4.503, 0.644, 21.363], [8.42, 4.276, 19.659], [9.748, 5.983, 19.382], [9.443, 0.632, 23.487], [8.329, 8.352, 15.951], [6.643, 0.674, 17.86], [7.027, 2.773, 18.988], [4.374, 4.147, 17.63], [6.892, 9.32, 15.741], [6.938, 7.677, 21.128], [8.051, 0.909, 19.114], [8.492, 7.388, 14.362], [2.169, 0.683, 14.15], [7.035, 0.897, 20.913], [5.394, 9.545, 17.302], [1.867, 7.262, 17.894], [3.154, 3.989, 19.662], [3.125, 0.569, 15.725], [9.484, 2.178, 15.653], [9.329, 0.43, 18.121], [8.546, 3.55, 15.95], [4.226, 9.751, 15.464], [-0.39, 8.764, 19.161], [1.949, 2.25, 19.346], [9.69, 7.656, 21.385], [6.291, 5.857, 16.371], [8.674, 4.522, 14.577], [9.321, 2.376, 19.668], [4.713, 9.452, 19.415], [0.503, 5.661, 17.522], [2.392, 6.632, 11.928], [6.808, 3.006, 16.223], [4.709, 5.916, 16.984]]}, "run_times": ["melt and quench of 2 cells with the learned potential PET-MAD, 64 runs (173 atoms): 3,276 to 6,754 s each on 4 vCPUs (AMD EPYC).", "r²SCAN relaxation, 128 runs (173 atoms): 110 to 1,056 s each on 16 vCPUs (AMD EPYC, Intel Xeon).", "HSE06 single point, 4 runs (173 atoms): 512 to 878 s each on 16 vCPUs (AMD EPYC, Intel Xeon)."]}